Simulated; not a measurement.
{"formula": "Ru2Si", "space_group": "Cm", "property": "Mössbauer parameters", "of": {"nucleus": "99Ru"}, "method": {"name": "r²SCAN", "program": "dft", "known_error": "In our tests its isomer shifts missed 11 measured ones by 0.06 mm/s on average, of a range of 1.9."}, "notes": ["The parameters are for atoms at rest. Velocities are for the γ ray of 89.4 keV. The coupling is eQVzz, for the excited level's tabulated quadrupole moment Q of +231 mb (Stone, IAEA, INDC(NDS)-0833, 2021). A site's number counts its element's sites in the structure's order.", "The isomer shift is against Ru metal, from the density at the nucleus by a straight line that is fitted to the measured shifts of 11 sites. Four of those are complex ions, which we calculated in salts of our own choice. We haven't compared this nucleus's calculated couplings with measured ones.", "Where the asymmetry is near 1, the signs and Vzz's axis say little."], "caution": "The crystal's structure or ground state is in some doubt; see the notes after the results.", "structure": {"cell": {"a": 9.321, "b": 2.811, "c": 6.104, "beta": 96.69}, "sites": [["Ru", "2a", 0, 0, 0], ["Ru", "2a", 0.0904, 0, 0.5899], ["Ru", "2a", 0.3583, 0, 0.2962], ["Ru", "2a", 0.7274, 0, 0.9222], ["Si", "2a", 0.3804, 0, 0.6923], ["Si", "2a", 0.6385, 0, 0.2853]], "relaxed_in": "r²SCAN", "starting_structure": "a calculated one from the Alexandria database"}, "values": {"sites": {"Ru1": {"isomer_shift_mm_per_s": -0.17, "quadrupole_coupling_mm_per_s": -0.22, "Vzz_1e21_V_per_m2": -2.82, "asymmetry": 0.8, "Vzz_axis": "at 35° to its shortest bond (to Si)"}, "Ru2": {"isomer_shift_mm_per_s": -0.37, "quadrupole_coupling_mm_per_s": 0.31, "Vzz_1e21_V_per_m2": 4.05, "asymmetry": 0.69, "Vzz_axis": "at 81° to its shortest bond (to Si)"}, "Ru3": {"isomer_shift_mm_per_s": -0.39, "quadrupole_coupling_mm_per_s": -0.17, "Vzz_1e21_V_per_m2": -2.23, "asymmetry": 0.81, "Vzz_axis": "at 12° to its shortest bond (to Si)"}, "Ru4": {"isomer_shift_mm_per_s": -0.15, "quadrupole_coupling_mm_per_s": -0.5, "Vzz_1e21_V_per_m2": -6.41, "asymmetry": 0.22, "Vzz_axis": "at 38° to its shortest bond (to Si)"}}, "mean_isomer_shift_mm_per_s": -0.27}, "ground_state": {"method": "r²SCAN", "program": "dft", "energy_above_hull_meV_per_atom": 94, "magnetic_order": "none"}, "notes_on_the_results": {"notes": ["By Löwdin's projections, Ru1's d orbitals hold 7.34 electrons, and dxy + dx²−y² − (dxz + dyz)/2 − dz² is −0.18, with z along the axis of Vzz; Ru2's d orbitals hold 7.42 electrons, and dxy + dx²−y² − (dxz + dyz)/2 − dz² is +0.04, with z along the axis of Vzz; Ru4's d orbitals hold 7.30 electrons, and dxy + dx²−y² − (dxz + dyz)/2 − dz² is −0.13, with z along the axis of Vzz. These counts move charge from anions to cations, so they compare only between sites with like neighbours, and to about 0.03 electron. A positive imbalance makes Vzz more positive, but uneven p orbitals, which aren't counted, often outweigh it.", "The remaining notes are on the crystal's structure and ground state.", "Another structure of this formula, one from the Materials Project in space group Pnma, lies 54 meV per atom below the crystal."]}, "run_times": {"this_property": ["r²SCAN single point with electric field gradients, 2 runs (6 atoms): 20 s (2,400 k-points) and 52 s (5,292 k-points) on 16 vCPUs (Intel Xeon).", "r²SCAN single point (6 atoms, 1,152 k-points): 34 s on 4 vCPUs (Intel Xeon).", "Together these used 21 vCPU-minutes."]}}